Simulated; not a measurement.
{"formula": "LiVO(PO4)·2H2O", "space_group": "Cmce", "property": "magnetic ground state among collinear orders", "method": {"name": "r²SCAN+U (U = 1 eV on V)", "program": "dft", "known_error": "On oxides and halides with a U in our tests, it told rightly whether a magnet has a net moment or is an antiferromagnet in 158 of 184, missed measured ordered moments by 0.3 μB on average, and gave an order to 10 of 11 that really have none. Its competing phases and elements may have used one too. Put on one zero, their energies agreed within 0.13 meV per atom in nine of ten, but about one magnetic run in fifty ended in another state."}, "notes": ["The moments are spins alone, and a site's is that within a sphere whose radius is about 0.4 of its atom's shortest bond.", "A label such as O2 counts that element's sites, in the structure's order.", "A U can give moments to a compound with one d electron that really has none, as it does the metal SrVO₃, and VO₂, whose ions really pair."], "caution": "Some of these results are doubtful; see the notes after them.", "values": {"magnetic_order": "ferromagnetic", "kind_of_order_is_decided_in_this_method": false, "net_moment_μB_per_formula_unit": 1.0, "magnetisation_T": 0.091, "site_moments_μB": {"V": 0.71, "O2": -0.12}, "list_of_orders": [{"order": "spins opposed in half of the V–V pairs at 4.61 Å, all at 5.73 Å and all at 6.76 Å", "energy_meV_per_magnetic_atom": -0.5}, {"order": "spins opposed in half of the V–V pairs at 4.61 Å, none at 5.73 Å and none at 6.76 Å", "energy_meV_per_magnetic_atom": -0.5}, {"order": "spins opposed in half of the V–V pairs at 4.61 Å, none at 5.73 Å and all at 6.76 Å", "energy_meV_per_magnetic_atom": -0.3}, {"order": "spins opposed in half of the V–V pairs at 4.61 Å, all at 5.73 Å and none at 6.76 Å", "energy_meV_per_magnetic_atom": -0.3}, {"order": "parallel spins", "energy_meV_per_magnetic_atom": 0}, {"order": "spins opposed in all of the V–V pairs at 4.61 Å, all at 5.73 Å and none at 6.76 Å", "energy_meV_per_magnetic_atom": 1.3}]}, "structure": {"cell": {"a": 8.984, "b": 8.997, "c": 12.684}, "sites": [["Li", "8f", 0, 0.1211, 0.0662], ["V", "8f", 0, 0.1206, 0.7092], ["H", "16g", 0.0835, 0.1472, 0.4632], ["H", "16g", 0.2278, 0.0177, 0.939], ["P", "8e", 0.25, 0.1262, 0.25], ["O", "8d", 0.1638, 0, 0], ["O", "8f", 0, 0.1056, 0.8337], ["O", "8f", 0, 0.1675, 0.5096], ["O", "16g", 0.1485, 0.2202, 0.1794], ["O", "16g", 0.1574, 0.0293, 0.327]], "relaxed_in": "r²SCAN+U (U = 1 eV on V)", "starting_structure": "a measured one from the Crystallography Open Database"}, "ground_state": {"method": "r²SCAN+U", "program": "dft", "energy_above_hull_meV_per_atom": 16}, "notes_on_the_results": {"notes": ["By their coarse meshes of k-points, the list's energies can be several meV off.", "The magnetic order is undecided, since the lowest states are too close to rank with confidence. One of them has opposed spins and no net moment, and the values are for another.", "No state is clearly lower than this one, of those found from 13 collinear starts. The list's distances and energies, per V, are from rougher runs with fewer k-points, on the structure relaxed from parallel spins. With the full k-points, and relaxed only where that promised a gain, the best other state lies 0.5 meV per V lower. That is so slight that parallel spins are shown by convention. The gap depends on the order: in r²SCAN+U and on the same k-points, another state, with opposed spins and no net moment, has a gap that is 0.28 eV wider. The list leaves out further states, from 0.0 up.", "The electrons with a U may settle in several states, and this is the lowest that a search found in this cell."]}}